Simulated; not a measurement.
{"formula": "Nb5MoRu2", "space_group": "I4/mmm", "property": "orbital make-up of the electronic states", "method": {"name": "r²SCAN, with Löwdin's projections of the states", "program": "our DFT code", "known_error": "In our tests on 61 crystals, our DFT code and VASP agreed within 0.05 eV on a centre and 1 point on a share nine times in ten, but another choice of orbitals often changes a share by 10 to 60% of itself, and typically moves a centre by 0.1 eV, or by 0.3 for an early metal's d and 0.7 for a metal's p."}, "notes": ["Our DFT code projects the states on free atoms' orbitals, made orthogonal by Löwdin's method, and our own script averages over energy, so counts and shares are approximate.", "A shell's centre is the mean energy of the middle 80% of its filled states, over all its element's atoms, and its marks are the means around their 10% and 90% points. Its count includes its share of the bonds, so a formally empty shell has one too.", "Energies are from the Fermi level, and states are counted down to −12 eV, or −17 for Nb 4d and Mo 4d. A shell may have gaps between its marks, so its centre is a mean and needn't be a level. Weight in a distant band can pull a mark far out, and the centre too.", "Densities of states are of both spins, and are converged to about 5%, except beside narrow peaks and in dips. Those at the Fermi level are averaged over about 0.1 eV, so beside a steep edge they take in its tail.", "The rest of the states lies in shells that aren't named, such as most elements' outer s, or in no orbital, as between the atoms. Most metals' empty p shells aren't projected on, so their neighbours' counts and shares take in part of that weight."], "structure": {"cell": {"a": 6.415, "c": 6.39}, "sites": [["Nb", "2a", 0, 0, 0], ["Nb", "8f", 0.25, 0.25, 0.25], ["Mo", "2b", 0, 0, 0.5], ["Ru", "4c", 0, 0.5, 0]], "relaxed_in": "r²SCAN", "starting_structure": "a calculated one from the Alexandria database"}, "values": {"filled_shells": {"Nb 4d": {"electrons_per_atom": 4.1, "centre_eV": -2.51, "lower_mark_eV": -4.4, "upper_mark_eV": -0.8}, "Mo 4d": {"electrons_per_atom": 5.3, "centre_eV": -2.24, "lower_mark_eV": -4.2, "upper_mark_eV": -0.7}, "Ru 4d": {"electrons_per_atom": 7.2, "centre_eV": -3.06, "lower_mark_eV": -4.4, "upper_mark_eV": -1.4}}, "states_at_the_fermi_level_per_eV_per_atom": 0.56, "mean_states_per_eV_per_atom_in_ranges_from_the_fermi_level": {"−1.5 to 0 eV": 0.89, "−0.3 to 0 eV": 0.52, "0 to 0.3 eV": 0.46, "0 to 1.5 eV": 1.01}, "shares_at_the_fermi_level_percent": {"Nb 4d": 51, "Ru 4d": 19, "Mo 4d": 16, "the rest": 15}, "states_at_the_fermi_level_per_eV_per_atom_of_its_element": {"Nb 4d": 0.45, "Mo 4d": 0.7, "Ru 4d": 0.42}}, "ground_state": {"method": "r²SCAN", "program": "our DFT code", "energy_above_hull_meV_per_atom": 3, "magnetic_order": "none"}, "notes_on_the_results": {"notes": ["Within 1.5 eV of the Fermi level the density of states, per eV and atom and averaged over about 0.1 eV, is highest (1.61) at +1.25 eV. Within 1.5 eV of the Fermi level it is lowest (0.40) at +0.25 eV."]}, "run_times": {"this_property": ["Our DFT code, r²SCAN single point with density of states (8 atoms, 8×8×8 k-mesh, 15×15×15 k-mesh for the density of states): 15 s on 16 vCPUs (AMD EPYC)."]}}